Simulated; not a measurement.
{"formula": "Fe6GeSi", "space_group": "P4/mmm", "property": "electric field gradients and quadrupole couplings", "method": {"name": "r²SCAN", "program": "dft", "known_error": "In our tests on 74 crystals, none a known magnet or with a U, 83 quadrupole couplings lay typically 10% from the measured ones, but small ones can be far off, and in four salts with nearly degenerate d orbitals Fe's Mössbauer splittings were mostly 1.6 to 3 times too large."}, "notes": ["The gradients are for atoms at rest. Vzz is the tensor's principal value of largest size. A coupling is the size of eQVzz/h, for the isotope's tabulated quadrupole moment Q (Stone, IAEA, INDC(NDS)-0833, 2021). A site's number counts its element's sites in the structure's order.", "The gradients are those of the magnetic state, whose order, uneven filling of the orbitals or slight distortion can give a site a gradient or an asymmetry that the structure's symmetry forbids. Where it makes a site's atoms differ, the largest is given. An NQR line leaves out the hyperfine field of that order, which would split it.", "The remaining notes are on the crystal's structure and ground state.", "r²SCAN puts the magnetic metals Cr, Fe and Co too low in energy beside many of their compounds, so one that has been made can seem unstable, most of all where that element is among its competing phases.", "r²SCAN can give a metal moments that are too large, or that the real one lacks, and can choose the wrong order."], "caution": "Some of these results are doubtful; see the notes after them.", "values": {"sites": {"Fe1": {"Vzz_1e21_V_per_m2": 1.77, "asymmetry": 0.0}, "Fe2": {"Vzz_1e21_V_per_m2": -0.3, "asymmetry": 0.0}, "Fe3": {"Vzz_1e21_V_per_m2": -0.95, "asymmetry": 0.96}, "Ge": {"Vzz_1e21_V_per_m2": -1.18, "asymmetry": 0.0, "Vzz_axis": "along c (towards a neighbouring Fe)", "isotope": "73Ge", "quadrupole_coupling_size_MHz": 5.61, "highest_NQR_line_MHz": 0.934}, "Si": {"Vzz_1e21_V_per_m2": -0.28, "asymmetry": 0.0}}}, "structure": {"cell": {"a": 4.167, "c": 5.363}, "sites": [["Fe", "1a", 0, 0, 0], ["Fe", "1d", 0.5, 0.5, 0.5], ["Fe", "4i", 0, 0.5, 0.2419], ["Ge", "1b", 0, 0, 0.5], ["Si", "1c", 0.5, 0.5, 0]], "relaxed_in": "r²SCAN", "starting_structure": "a calculated one from the Open Quantum Materials Database"}, "ground_state": {"method": "r²SCAN", "program": "dft", "energy_above_hull_meV_per_atom": 40, "magnetic_order": "ferromagnetic"}, "notes_on_the_results": {"notes": ["By Löwdin's projections, Ge's p orbital along the axis of Vzz holds 1.14 electrons, and the two across it 1.15 each on average. These counts move charge from anions to cations, so they compare only between sites with like neighbours, and to about 0.03 electron. In our tests an imbalance of under 0.2 electron followed the gradient poorly.", "At Fe1, Fe2, Fe3 and Si, a coarser mesh of k-points may change the gradient by up to a quarter, or by 0.04 × 10²¹ V/m² where it is small.", "Where the asymmetry is near 1, Vzz's sign and axis say little.", "The remaining notes are on the crystal's structure and ground state.", "Another structure of this formula, one built by analogy with a form of Ni₆GeSi, in space group P4/mmm too but with its atoms arranged differently, lies 32 meV per atom below the crystal."]}, "run_times": {"this_property": ["r²SCAN single point with electric field gradients, 2 runs (8 atoms, spin-polarised): 32 s (1,936 k-points) and 78 s (4,312 k-points) on 16 vCPUs (AMD EPYC).", "r²SCAN single point (8 atoms, 972 k-points, spin-polarised): 65 s on 4 vCPUs (AMD EPYC).", "Together these used 34 vCPU-minutes."]}}